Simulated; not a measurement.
{"formula": "Co2IrO6", "space_group": "P4_2/mnm", "property": "a calculation that gave no result", "of": {"calculation": "magnetocrystalline anisotropy", "settings": {"functional": "r2SCAN", "self-consistent": false}}, "method": {"name": "magnetocrystalline anisotropy, for the crystal as relaxed in r²SCAN+U (U = 2.3 eV on Co)", "program": "dft"}, "notes": ["The remaining notes are on the crystal's structure and ground state.", "With spin–orbit coupling a gap in r²SCAN+U is usually too narrow, so it needn't be nearer the real one than the gap without.", "r²SCAN+U can choose the wrong magnetic order, or give one to a crystal that really has none."], "caution": "The crystal's structure or ground state is in some doubt; see the notes after the results.", "structure": {"cell": {"a": 4.359, "c": 8.816}, "sites": [["Co", "4e", 0, 0, 0.3341], ["Ir", "2a", 0, 0, 0], ["O", "4f", 0.3063, 0.3063, 0], ["O", "8j", 0.3038, 0.3038, 0.3296]], "relaxed_in": "r²SCAN+U (U = 2.3 eV on Co)", "starting_structure": "a calculated one from the Alexandria database"}, "ground_state": {"method": "r²SCAN+U", "program": "dft", "energy_above_hull_meV_per_atom": 7, "magnetic_order": "antiferromagnetic"}, "notes_on_the_results": {"notes": ["The anisotropy is not settled, since the spins' response to spin–orbit coupling could not be solved in second variation. Self-consistent runs, which don't need that response, weren't made.", "The remaining notes are on the crystal's structure and ground state.", "Where a spin is spread over several atoms, as here, the gap in r²SCAN+U was mostly from a tenth to nearly all of HSE06's in our tests."]}, "run_times": {"this_calculation": ["r²SCAN single point with force-theorem magnetic anisotropy, stopped by an error (36 atoms, 75 k-points, spin-polarised): 2.4 min on 16 vCPUs (AMD EPYC).", "r²SCAN single point (36 atoms, 75 k-points, spin-polarised): 2.1 min on 16 vCPUs (AMD EPYC).", "pymatgen, Ewald sums of magnetic dipoles: 1 s on 4 vCPUs (AMD EPYC).", "Together these used 72 vCPU-minutes."]}}